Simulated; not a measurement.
{"material": "Sc₅Sn₃ on Ge(110)", "family": "metallic compounds on silicon and germanium", "design": {"semiconductor": "Ge", "face": "(110)", "contact": "Sc5Sn3"}, "name": "Sc₅Sn₃ on Ge(110)", "semiconductor": "Ge", "semiconductor_face": "(110)", "contact": "Sc5Sn3", "contact_structure": "relaxed from COD 8104090", "contact_space_group": "P6_3/mcm", "spin": "none, so any magnetic order is left out", "terminating_element": null, "segregated_element": null, "method": "Periodic cells of alternating semiconductor and contact, each with two interfaces and its own orientation of the contact, which takes the strain. The learned potential PET-MAD chose each cell's endings and arrangement. Our DFT code then relaxed all but the semiconductor's middle in r²SCAN (PAW, 480 eV). A barrier joins r²SCAN's Fermi level to the bulk's HSE06 band edges through the electrostatic potential in that middle, with spin–orbit coupling in the valence edge. It and the interface energy are means of the cell's two interfaces. The interface energy is against the bulk semiconductor and the strained contact, whose strain energy is the learned potential's, at the chemical potentials given, which are in the middle of any range that is left free, and against the pure element for any added atoms. That with no reservoir has each cell at the potentials that favour it least, of those that the two crystals allow. A relaxation has settled once its forces are under 0.12 eV/Å and the next step promises under 0.03 eV, or once they are under 0.35 eV/Å and two steps have gained under 0.03 eV.", "check_against_measurements": {"summary": "This method failed its comparison with measurements on such contacts. Against published barriers of 12 compound contacts on Si and Ge, half of them sputtered nitrides and most with one reading, it was 0.30 eV off (root mean square). The difference between two contacts was 0.36 eV off, which is worse than the 0.26 eV of predicting none, and had the right sign in only 7 of 18 pairs that differ by 0.2 eV or more. Three of the nitrides, including the worst miss, had an amorphous layer at the interface, which the calculation lacks, but it fails without them too. SiGe and interface energies are unchecked. So these values are this method's, and aren't known to be a real contact's.", "properties": {}}, "known_limit": "In the comparison with measurements, six of the seven contacts on Ge whose electron barriers were calculated under 0.35 eV measure 0.49 to 0.60 eV. So a low calculated electron barrier on Ge, or a high one for holes, is probably not a real contact's.", "notes": ["every interface is clean and at 0 K; the search lets the outer 3 to 4 Å of each crystal mix, which for a reactive metal can take up most or all of the contact, as that may be only 11 Å thick", "the search is short and can miss the lowest arrangement, and the barriers have no image lowering or band bending", "the k-mesh is shifted to leave out the zone's centre, so states at a band's very edge aren't sampled; a negative barrier means that the Fermi level lies in the band, and its size is rough", "VASP supplied the band edges' small steps from the k-mesh to the true extrema, and the spin–orbit shift"], "caution": "Some of these results are doubtful; see the notes after them.", "electron_barrier_eV": 0.53, "hole_barrier_eV": 0.12, "hse06_band_gap_eV": 0.65, "interface_energy_J_per_m2": -0.83, "interface_energy_with_no_reservoir_J_per_m2": 0.13, "values_are": "means over the cells", "cells_without_a_result": 0, "barrier_standard_error_eV": 0.14, "barrier_standard_error_is": "from the 0.14 eV by which such a contact's cells usually scatter", "chemical_potentials_against_the_elements_eV": {"Ge": 0.0, "Sc": -0.66, "Sn": -1.1}, "cells": [{"contact_face": "(10-10)", "contact_strains_percent": [-4.7, -6.9], "area_angstrom2": 45.6, "formula": "Ge57Sc20Sn7", "electron_barrier_eV": 0.53, "hole_barrier_eV": 0.12, "interface_energy_J_per_m2": -0.83, "rough_electron_barriers_at_the_semiconductors_upper_and_lower_faces_from_the_field_in_its_middle_eV": [0.43, 0.63], "k_mesh": [6, 4, 1], "largest_force_eV_per_angstrom": 0.062, "relaxation_settled": true, "thickest_mixed_layer_angstrom": 4.7, "contact_atoms": 27, "contact_atoms_over_3.6_angstrom_from_the_semiconductors": 7, "structure_from_the_learned_potential": {"lattice_angstrom": [[0.0, 5.676, 0.0], [-8.027, 0.0, 0.0], [3.579, 1.134, 40.393]], "species": ["Sc", "Sn", "Sn", "Sc", "Sc", "Ge", "Ge", "Sc", "Ge", "Sc", "Ge", "Ge", "Sc", "Sc", "Ge", "Ge", "Ge", "Ge", "Ge", "Ge", "Ge", "Ge", "Ge", "Ge", "Ge", "Ge", "Ge", "Ge", "Ge", "Ge", "Ge", "Ge", "Ge", "Ge", "Ge", "Ge", "Ge", "Ge", "Ge", "Ge", "Ge", "Ge", "Ge", "Ge", "Ge", "Ge", "Ge", "Ge", "Ge", "Ge", "Ge", "Ge", "Ge", "Ge", "Ge", "Ge", "Ge", "Ge", "Ge", "Ge", "Ge", "Sc", "Ge", "Ge", "Sc", "Sc", "Ge", "Ge", "Sc", "Sc", "Sn", "Ge", "Sc", "Sc", "Sc", "Sc", "Sn", "Sn", "Sn", "Sn", "Sc", "Sc", "Sc", "Sc"], "cartesian_positions_angstrom": [[-3.952, 3.458, -18.021], [-2.662, 0.657, -17.969], [-0.9, 3.559, -17.885], [-7.617, 0.756, -17.89], [-4.86, 0.164, -15.942], [-5.209, 2.906, -15.775], [-2.28, 4.82, -15.558], [-2.154, 2.037, -15.319], [-7.374, 1.426, -15.182], [-7.64, 4.245, -15.142], [-3.357, 0.51, -13.396], [-5.932, 5.511, -13.308], [-5.423, 2.577, -13.034], [-0.12, 1.27, -12.424], [-8.009, 4.119, -12.296], [-2.406, 2.669, -12.288], [-3.985, 4.468, -11.786], [-6.002, 1.548, -10.293], [-7.95, 5.556, -10.075], [-2.006, 1.394, -10.056], [-4.055, 5.764, -9.797], [-6.038, 2.77, -8.105], [-1.984, 2.841, -8.055], [-8.001, 4.238, -8.013], [-4.038, 4.201, -7.956], [-6.02, 1.419, -6.02], [-2.007, 1.419, -6.02], [-4.013, 0.0, -6.02], [0.0, 0.0, -6.02], [-4.013, 4.257, -4.013], [0.0, 4.257, -4.013], [-2.007, 2.838, -4.013], [-6.02, 2.838, -4.013], [-2.007, 1.419, -2.007], [-6.02, 1.419, -2.007], [0.0, 0.0, -2.007], [-4.013, 0.0, -2.007], [0.0, 4.257, 0.0], [-4.013, 4.257, 0.0], [-6.02, 2.838, 0.0], [-2.007, 2.838, 0.0], [-6.02, 1.419, 2.007], [-2.007, 1.419, 2.007], [-4.013, 0.0, 2.007], [0.0, 0.0, 2.007], [-4.013, 4.257, 4.013], [0.0, 4.257, 4.013], [-2.007, 2.838, 4.013], [-6.02, 2.838, 4.013], [-2.007, 1.419, 6.02], [-6.02, 1.419, 6.02], [0.0, 0.0, 6.02], [-4.013, 0.0, 6.02], [0.006, 4.27, 8.021], [-4.032, 4.248, 8.045], [-1.989, 2.85, 8.035], [-6.044, 2.817, 8.051], [-4.0, 0.074, 10.016], [-1.895, 1.453, 10.081], [-6.08, 1.455, 10.1], [-7.978, 5.53, 10.116], [-7.222, 3.385, 11.784], [-4.514, 4.546, 12.136], [-1.82, 2.642, 12.368], [-1.694, 5.483, 12.511], [-4.587, 1.751, 12.541], [-6.702, 5.564, 13.556], [-6.2, 3.198, 14.334], [-0.207, 1.733, 14.856], [-4.14, 4.751, 14.897], [-3.047, 1.802, 14.981], [-1.435, 4.643, 15.146], [-7.224, 4.592, 16.575], [-5.268, 1.874, 16.665], [-2.219, 0.399, 17.422], [-2.202, 3.252, 17.351], [-7.774, 1.792, 17.858], [-4.706, 4.674, 17.843], [-0.669, 4.634, 19.486], [-3.762, 1.848, 19.525], [-6.218, 3.246, 19.978], [-6.219, 0.398, 19.963], [-1.206, 1.787, 20.58], [-3.238, 4.698, 20.602]]}, "structure_relaxed_in_r2scan": {"lattice_angstrom": [[0.0, 5.676, 0.0], [-8.027, 0.0, 0.0], [3.219, 1.518, 40.179]], "species": ["Sc", "Sn", "Sn", "Sc", "Sc", "Ge", "Ge", "Sc", "Ge", "Sc", "Ge", "Ge", "Sc", "Sc", "Ge", "Ge", "Ge", "Ge", "Ge", "Ge", "Ge", "Ge", "Ge", "Ge", "Ge", "Ge", "Ge", "Ge", "Ge", "Ge", "Ge", "Ge", "Ge", "Ge", "Ge", "Ge", "Ge", "Ge", "Ge", "Ge", "Ge", "Ge", "Ge", "Ge", "Ge", "Ge", "Ge", "Ge", "Ge", "Ge", "Ge", "Ge", "Ge", "Ge", "Ge", "Ge", "Ge", "Ge", "Ge", "Ge", "Ge", "Sc", "Ge", "Ge", "Sc", "Sc", "Ge", "Ge", "Sc", "Sc", "Sn", "Ge", "Sc", "Sc", "Sc", "Sc", "Sn", "Sn", "Sn", "Sn", "Sc", "Sc", "Sc", "Sc"], "cartesian_positions_angstrom": [[-3.854, 2.956, -17.737], [-2.535, 0.158, -17.676], [-0.864, 3.148, -17.696], [-7.545, 0.459, -17.742], [-4.964, 0.163, -16.0], [-6.254, 3.723, -16.982], [-2.713, 4.323, -15.244], [-1.905, 1.667, -15.148], [-7.265, 1.503, -15.048], [-7.992, 4.373, -14.79], [-3.559, 0.388, -13.477], [-6.003, 5.635, -13.383], [-4.988, 2.965, -14.185], [0.171, 1.534, -12.246], [-8.005, 4.299, -12.057], [-2.242, 2.733, -12.409], [-4.125, 4.233, -11.858], [-5.96, 1.575, -10.248], [-7.964, 5.641, -9.958], [-2.038, 1.399, -10.133], [-4.064, 5.685, -9.912], [-6.017, 2.78, -8.078], [-2.013, 2.81, -8.081], [-8.02, 4.208, -7.984], [-4.027, 4.22, -7.972], [-6.02, 1.419, -6.02], [-2.007, 1.419, -6.02], [-4.013, 0.0, -6.02], [0.0, 0.0, -6.02], [-4.013, 4.257, -4.013], [0.0, 4.257, -4.013], [-2.007, 2.838, -4.013], [-6.02, 2.838, -4.013], [-2.007, 1.419, -2.007], [-6.02, 1.419, -2.007], [0.0, 0.0, -2.007], [-4.013, 0.0, -2.007], [0.0, 4.257, 0.0], [-4.013, 4.257, 0.0], [-6.02, 2.838, 0.0], [-2.007, 2.838, 0.0], [-6.02, 1.419, 2.007], [-2.007, 1.419, 2.007], [-4.013, 0.0, 2.007], [0.0, 0.0, 2.007], [-4.013, 4.257, 4.013], [0.0, 4.257, 4.013], [-2.007, 2.838, 4.013], [-6.02, 2.838, 4.013], [-2.007, 1.419, 6.02], [-6.02, 1.419, 6.02], [0.0, 0.0, 6.02], [-4.013, 0.0, 6.02], [0.06, 4.271, 8.048], [-4.002, 4.247, 8.016], [-1.955, 2.872, 8.007], [-5.987, 2.789, 8.062], [-3.953, 0.007, 10.016], [-1.894, 1.45, 10.011], [-6.055, 1.535, 10.204], [-7.977, 5.608, 10.116], [-6.451, 4.003, 11.779], [-3.687, 4.251, 12.076], [-1.578, 2.678, 12.122], [-1.225, 5.358, 12.737], [-4.473, 1.525, 12.551], [-6.639, 5.873, 13.98], [-6.398, 3.036, 14.243], [-0.622, 1.95, 14.864], [-4.311, 4.555, 14.811], [-3.336, 1.637, 15.115], [-1.686, 4.664, 15.294], [-7.461, 4.576, 16.546], [-5.612, 1.694, 16.617], [-2.495, 0.314, 17.512], [-2.497, 3.168, 17.362], [-8.056, 1.759, 17.887], [-4.995, 4.554, 17.84], [-0.912, 4.508, 19.48], [-4.077, 1.728, 19.483], [-6.458, 3.176, 20.02], [-6.544, 0.316, 19.941], [-1.476, 1.676, 20.588], [-3.518, 4.554, 20.502]]}}], "notes_on_the_results": {"notes": ["at hole barriers under 0.02 eV the Fermi level is inside r²SCAN's own valence band, whose holes may hold the barrier up", "in its cell the two crystals have mixed, so the interface isn't abrupt: the barrier there is that of the mixed layer found, and not of the contact's own crystal and face, and the interface energy includes the heat of that reaction, as far as this thin cell and short search let it go", "the search could add or remove atoms at the chemical potentials given, as if from a reservoir, and the interface energy includes what that gained; had the two crystals been their only source, with pure elements left over, the same cells would give 0.13 J/m², or less if those elements reacted in turn"]}, "run_times": ["structure search with the learned potential PET-MAD (84 atoms): 427 s on 16 vCPUs (AMD EPYC).", "r²SCAN relaxation in our DFT code (84 atoms): 215 s on 16 vCPUs (AMD EPYC).", "r²SCAN single point in our DFT code (84 atoms): 537 s on 16 vCPUs (AMD EPYC)."]}